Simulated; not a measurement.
{"formula": "Sr2Ni3ZnGe4", "space_group": "P-4m2", "property": "plasma frequency and Fermi velocity", "method": {"name": "r²SCAN", "program": "The DFT code and BoltzTraP2 26.3.1", "known_error": "In our tests on 28 metals, its plasma frequencies missed the measured ones by 13% in the median and were mostly too high, most of all in the magnets Fe and FeSn, at 1.7 and 2.6 times the measured."}, "notes": ["BoltzTraP2 interpolated the bands from 1887 irreducible k-points. The sums over the Fermi surface are at 300 K, without spin–orbit coupling. The plasma frequency is Drude's, unscreened. All electrons are taken to have one mean free path λ, which isn't calculated. Correlations that make electrons heavier are left out."], "structure": {"cell": {"a": 4.217, "c": 9.992}, "sites": [["Sr", "2g", 0, 0.5, 0.2524], ["Ni", "1a", 0, 0, 0], ["Ni", "2g", 0, 0.5, 0.6173], ["Zn", "1b", 0.5, 0.5, 0], ["Ge", "1c", 0.5, 0.5, 0.5], ["Ge", "1d", 0, 0, 0.5], ["Ge", "2g", 0, 0.5, 0.8635]], "relaxed_in": "r²SCAN", "starting_structure": "a calculated one from the Alexandria database"}, "values": {"plasma_frequency_eV": 4.68, "rms_fermi_velocity_1e5_m_per_s": 5.64, "resistivity_times_mean_free_path_1e-16_ohm_m2": 13.2, "lowest_plasma_frequency_eV": 3.52, "highest_plasma_frequency_eV": 5.16, "resistivity_times_mean_free_path_along_best_axis_1e-16_ohm_m2": 10.9, "resistivity_times_mean_free_path_along_worst_axis_1e-16_ohm_m2": 22.8}, "ground_state": {"method": "r²SCAN", "program": "dft", "energy_above_hull_meV_per_atom": 38, "magnetic_order": "none"}, "notes_on_the_results": {"notes": ["The plasma frequency is 5.16 eV in the ab plane and 3.52 along c, with a root mean square of 4.68. On their own k-mesh, these sums have 0.47 states per eV and atom at the Fermi level.", "The resistivity times λ is 10.9 × 10⁻¹⁶ Ω m² in the ab plane and 22.8 along c, with a harmonic mean of 13.2."]}, "run_times": {"this_property": ["r²SCAN single point with band energies (10 atoms, 256 k-points, bands at 50 k-points): 30 s on 4 vCPUs (AMD EPYC).", "r²SCAN single point with band energies, 9 runs (10 atoms, 256 k-points): from 14 s (bands at 126 k-points) to 38 s (bands at 943 k-points) on 16 vCPUs, summing to 4.2 min.", "BoltzTraP2, band interpolation and Boltzmann transport, 5 runs (10 atoms): from 5 s (6 bands, 50 irreducible k-points) to 33 s (7 bands, 1,887 irreducible k-points) on 4 vCPUs (AMD EPYC), summing to 61 s.", "Together these used 73 vCPU-minutes."]}}